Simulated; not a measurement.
{"material": "Ag(111) on TaN-ended Ta₂N(−12−11) (ε-Fe₂N structure)", "family": "metal films on conducting carbides and nitrides", "design": {"metal": "Ag(111)", "substrate": "Ta2N(-12-11):TaN"}, "interface": "Ag(111) on TaN-ended Ta₂N(−12−11) (ε-Fe₂N structure)", "metal_structure": "fcc", "model": "A clean film on a clean face, at 0 K. It is strained to a common cell with at least six of its atoms to a layer, and never to a smaller one or a multiple of that, even where the two lattices match, so it usually meets the face at many different sites. The work of adhesion is the work to part them, or twice the metal's surface energy if that is less. The contact angle follows from it by the Young–Dupré equation.", "method": "r²SCAN+rVV10 with PAW at 450 eV, in the DFT code. The learned potential PET-MAD searched for the face's reconstruction and the film's placing, and DFT relaxed the lowest that it found, with the ceramic's lower half held and the film's outer layers rigid. There is no dipole correction. Each material's crystal and surface energy, and an insulator's band edges, were calculated once beforehand, and aren't among this design's timed runs.", "check_against_measurements": {"summary": "The work of adhesion was compared with published wetting, mostly read at second hand (Samsonov 1980, Xiao 1996, Nicholas 1998, Frage 2002, and others). Nearly all is of liquid drops, whose works were divided by 0.78, the median ratio of the liquids' measured tensions to the calculated surface energies. Only six pairs on these crystals were scored, too few for a verdict. Changes between Ag, Cu, Co and Ni on TiN were 0.89 J/m² off, against 1.68 for predicting none. The one change of substrate was 2.7 J/m² off, against a single doubtful angle for Co on ZrN, so the least change is supported only for a change of metal. On TiN and TiC, Ag, Cu, Co and Sn came out 0.5 to 1.2 J/m² too high. Pairs that reacted in the laboratory or were disputed were left out, though some are allowed here, such as Co on TiC. The angle was not scored, and the height is unchecked. Those six are all on the rock salt structure. Two that were found later, Cu on Mo₂C and Ag on Ti₂SnC, were missed by 0.1 and 0.2 J/m². The second was calculated to wet fully, so its value is just twice silver's surface energy. The other structures are unchecked, as are films of Sb, Bi and compounds.", "properties": {"work of adhesion": {"bar": "missed, with an error in a change of 1.30 J/m² where at most 0.45 was allowed, on 4 independent changes where 8 were needed", "least_change_taken_as_resolved": "1.5 J/m²"}}}, "known_limit": "The work to part is the strained film's, while the metal's surface energy is the unstrained one. The contact angle, the cap on the work of adhesion and any interface energy therefore mix the two, and may be biased where the strain changes the film's area by over 5%, as it does in this cell. The size of that bias wasn't calculated.", "warnings": ["This face's ending names its highest atoms, or an ionic crystal's highest cation, which needn't make up its whole outer plane."], "work_of_adhesion_J_per_m2": 2.48, "work_to_part_J_per_m2": 2.51, "work_to_part_before_sides_relax_J_per_m2": 2.81, "work_to_part_by_PET_MAD_J_per_m2": 2.23, "contact_angle_degrees": 0, "metal_surface_energy_J_per_m2": 1.24, "ceramic_surface_energy_mean_of_both_faces_J_per_m2": 2.78, "first_layer_above_highest_ceramic_atom_angstrom": 2.36, "first_layer_to_nearest_ceramic_atom": {"Ag–Ta": {"least_angstrom": 2.76, "mean_angstrom": 2.9}, "Ag–N": {"least_angstrom": 2.74, "mean_angstrom": 3.31}}, "in_the_top_angstrom_of_a_cell_of_the_bare_face": "2 N and 6 Ta", "area_angstrom2": 102.1, "film_principal_strains": [0.0017, -0.0551], "angle_as_laid_between_film_shortest_in_plane_bond_and_face_shortest_repeat_degrees": 0.0, "k_mesh": [4, 2, 1], "crystals": ["Ta₂N is indexed in P-31m, with a = 5.279 Å, c = 4.921 Å, as DFT relaxed it. It started from the Materials Project's entry mp-1079438, which PET-MAD relaxed first."], "structure_relaxed_by_PET_MAD": {"cell_angstrom": [[7.217, 0.0, 0.0], [-2.849, 14.149, 0.0], [0.0, 0.0, 28.812]], "elements": ["Ta", "Ta", "Ta", "Ta", "Ta", "Ta", "N", "N", "N", "N", "Ta", "Ta", "Ta", "Ta", "Ta", "Ta", "N", "N", "Ta", "Ta", "Ta", "Ta", "Ta", "Ta", "N", "N", "N", "N", "Ta", "Ta", "Ta", "Ta", "Ta", "Ta", "N", "N", "Ta", "Ta", "Ta", "Ta", "Ta", "Ta", "N", "N", "N", "N", "Ta", "Ta", "Ta", "Ta", "Ta", "Ta", "N", "N", "Ta", "Ta", "Ta", "Ta", "Ta", "Ta", "N", "N", "N", "N", "Ta", "Ta", "Ta", "Ta", "Ta", "Ta", "N", "N", "Ag", "Ag", "Ag", "Ag", "Ag", "Ag", "Ag", "Ag", "Ag", "Ag", "Ag", "Ag", "Ag", "Ag", "Ag", "Ag", "Ag", "Ag", "Ag", "Ag", "Ag", "Ag", "Ag", "Ag", "Ag", "Ag", "Ag", "Ag", "Ag", "Ag", "Ag", "Ag", "Ag", "Ag", "Ag", "Ag", "Ag", "Ag", "Ag", "Ag", "Ag", "Ag", "Ag", "Ag", "Ag", "Ag", "Ag", "Ag", "Ag", "Ag", "Ag", "Ag", "Ag", "Ag", "Ag", "Ag", "Ag", "Ag", "Ag", "Ag"], "positions_angstrom": [[-0.87, 12.567, 13.553], [0.493, 5.481, 13.573], [4.441, 10.262, 13.609], [5.82, 3.204, 13.616], [2.367, 7.789, 13.597], [3.834, 0.74, 13.642], [4.26, 12.334, 13.43], [5.599, 5.273, 13.441], [0.295, 7.583, 13.438], [1.766, 0.515, 13.424], [0.089, 9.729, 13.349], [1.439, 2.643, 13.284], [2.116, 12.165, 13.327], [3.452, 5.094, 13.332], [5.423, 7.374, 13.229], [6.864, 0.294, 13.23], [3.9, 8.622, 12.357], [5.34, 1.551, 12.358], [2.409, 9.845, 11.367], [3.831, 2.772, 11.373], [4.332, 12.206, 11.271], [5.73, 5.13, 11.278], [0.458, 7.507, 11.278], [1.911, 0.432, 11.27], [0.266, 9.644, 11.196], [1.687, 2.569, 11.162], [2.198, 11.988, 11.186], [3.596, 4.914, 11.19], [2.006, 14.138, 10.97], [3.428, 7.062, 10.962], [-1.874, 9.397, 10.964], [-0.459, 2.315, 10.954], [0.072, 11.768, 10.978], [1.475, 4.699, 10.969], [-1.409, 12.977, 9.953], [0.001, 5.902, 9.956], [5.746, 7.113, 8.975], [7.17, 0.038, 8.975], [0.46, 9.472, 8.974], [1.884, 2.397, 8.974], [2.39, 11.829, 8.974], [3.814, 4.754, 8.974], [2.184, 13.968, 8.788], [3.608, 6.893, 8.788], [-1.678, 9.251, 8.788], [-0.253, 2.177, 8.788], [-1.838, 11.378, 8.619], [-0.414, 4.303, 8.619], [0.067, 13.706, 8.619], [1.492, 6.631, 8.619], [3.411, 9.024, 8.574], [4.836, 1.95, 8.574], [1.892, 10.266, 7.622], [3.317, 3.191, 7.622], [0.38, 11.506, 6.736], [1.805, 4.431, 6.736], [2.372, 13.814, 6.606], [3.796, 6.739, 6.606], [-1.487, 9.098, 6.606], [-0.062, 2.023, 6.606], [-1.685, 11.241, 6.297], [-0.261, 4.166, 6.297], [0.232, 13.583, 6.298], [1.656, 6.509, 6.298], [1.37, 8.58, 6.499], [2.795, 1.505, 6.499], [3.445, 11.113, 6.504], [4.869, 4.039, 6.504], [-1.95, 13.413, 6.347], [-0.525, 6.339, 6.347], [5.266, 7.505, 5.5], [6.69, 0.43, 5.5], [3.881, 21.133, 16.175], [5.821, 23.064, 16.091], [4.476, 18.207, 16.08], [6.494, 20.152, 15.994], [1.254, 22.068, 15.882], [4.902, 15.476, 15.984], [7.094, 17.364, 15.704], [1.897, 19.209, 16.114], [5.359, 12.644, 16.272], [7.41, 14.494, 16.307], [2.309, 16.327, 16.133], [6.017, 9.836, 16.02], [7.978, 11.709, 15.833], [2.785, 13.609, 15.933], [3.347, 10.778, 16.153], [2.18, 20.776, 18.496], [4.2, 22.669, 18.531], [2.781, 17.926, 18.523], [4.798, 19.807, 18.523], [6.803, 21.702, 18.466], [3.321, 15.088, 18.503], [5.374, 16.974, 18.481], [7.388, 18.862, 18.448], [3.855, 12.268, 18.575], [5.892, 14.165, 18.609], [7.95, 16.069, 18.551], [4.445, 9.434, 18.48], [6.479, 11.32, 18.519], [8.508, 13.193, 18.524], [9.054, 10.394, 18.538], [0.569, 20.428, 20.959], [2.595, 22.315, 20.959], [1.139, 17.598, 20.959], [3.165, 19.485, 20.959], [5.19, 21.372, 20.959], [1.709, 14.769, 20.959], [3.734, 16.655, 20.959], [5.76, 18.542, 20.959], [2.278, 11.939, 20.959], [4.304, 13.825, 20.959], [6.33, 15.712, 20.959], [2.848, 9.109, 20.959], [4.874, 10.995, 20.959], [6.9, 12.882, 20.959], [7.469, 10.052, 20.959], [3.65, 21.057, 23.312], [5.676, 22.944, 23.312], [4.22, 18.227, 23.312], [6.245, 20.114, 23.312], [1.054, 22.0, 23.312], [4.79, 15.398, 23.312], [6.815, 17.284, 23.312], [1.624, 19.171, 23.312], [5.359, 12.568, 23.312], [7.385, 14.454, 23.312], [2.194, 16.341, 23.312], [5.929, 9.738, 23.312], [7.955, 11.624, 23.312], [2.764, 13.511, 23.312], [3.334, 10.681, 23.312]]}, "structure_relaxed_by_DFT": {"cell_angstrom": [[7.217, 0.0, 0.0], [-2.849, 14.149, 0.0], [0.0, 0.0, 28.812]], "elements": ["Ta", "Ta", "Ta", "Ta", "Ta", "Ta", "N", "N", "N", "N", "Ta", "Ta", "Ta", "Ta", "Ta", "Ta", "N", "N", "Ta", "Ta", "Ta", "Ta", "Ta", "Ta", "N", "N", "N", "N", "Ta", "Ta", "Ta", "Ta", "Ta", "Ta", "N", "N", "Ta", "Ta", "Ta", "Ta", "Ta", "Ta", "N", "N", "N", "N", "Ta", "Ta", "Ta", "Ta", "Ta", "Ta", "N", "N", "Ta", "Ta", "Ta", "Ta", "Ta", "Ta", "N", "N", "N", "N", "Ta", "Ta", "Ta", "Ta", "Ta", "Ta", "N", "N", "Ag", "Ag", "Ag", "Ag", "Ag", "Ag", "Ag", "Ag", "Ag", "Ag", "Ag", "Ag", "Ag", "Ag", "Ag", "Ag", "Ag", "Ag", "Ag", "Ag", "Ag", "Ag", "Ag", "Ag", "Ag", "Ag", "Ag", "Ag", "Ag", "Ag", "Ag", "Ag", "Ag", "Ag", "Ag", "Ag", "Ag", "Ag", "Ag", "Ag", "Ag", "Ag", "Ag", "Ag", "Ag", "Ag", "Ag", "Ag", "Ag", "Ag", "Ag", "Ag", "Ag", "Ag", "Ag", "Ag", "Ag", "Ag", "Ag", "Ag"], "positions_angstrom": [[-0.859, 12.587, 13.51], [0.489, 5.494, 13.535], [4.465, 10.29, 13.557], [5.838, 3.222, 13.582], [2.365, 7.772, 13.546], [3.826, 0.745, 13.604], [4.232, 12.342, 13.416], [5.572, 5.28, 13.445], [0.29, 7.619, 13.442], [1.751, 0.547, 13.412], [0.088, 9.752, 13.299], [1.426, 2.661, 13.24], [2.089, 12.177, 13.279], [3.448, 5.11, 13.284], [5.429, 7.386, 13.236], [6.856, 0.289, 13.213], [3.9, 8.63, 12.367], [5.33, 1.558, 12.376], [2.411, 9.853, 11.332], [3.83, 2.779, 11.333], [4.333, 12.218, 11.248], [5.739, 5.142, 11.262], [0.452, 7.504, 11.26], [1.902, 0.433, 11.249], [0.278, 9.655, 11.176], [1.695, 2.576, 11.15], [2.186, 11.981, 11.166], [3.594, 4.907, 11.175], [1.98, 14.139, 10.955], [3.412, 7.066, 10.95], [-1.874, 9.415, 10.955], [-0.469, 2.336, 10.942], [0.069, 11.766, 10.933], [1.481, 4.696, 10.921], [-1.403, 12.974, 9.942], [0.009, 5.897, 9.949], [5.746, 7.113, 8.975], [7.17, 0.038, 8.975], [0.46, 9.472, 8.974], [1.884, 2.397, 8.974], [2.39, 11.829, 8.974], [3.814, 4.754, 8.974], [2.184, 13.968, 8.788], [3.608, 6.893, 8.788], [-1.678, 9.251, 8.788], [-0.253, 2.177, 8.788], [-1.838, 11.378, 8.619], [-0.414, 4.303, 8.619], [0.067, 13.706, 8.619], [1.492, 6.631, 8.619], [3.411, 9.024, 8.574], [4.836, 1.95, 8.574], [1.892, 10.266, 7.622], [3.317, 3.191, 7.622], [0.38, 11.506, 6.736], [1.805, 4.431, 6.736], [2.372, 13.814, 6.606], [3.796, 6.739, 6.606], [-1.487, 9.098, 6.606], [-0.062, 2.023, 6.606], [-1.685, 11.241, 6.297], [-0.261, 4.166, 6.297], [0.232, 13.583, 6.298], [1.656, 6.509, 6.298], [1.37, 8.58, 6.499], [2.795, 1.505, 6.499], [3.445, 11.113, 6.504], [4.869, 4.039, 6.504], [-1.95, 13.413, 6.347], [-0.525, 6.339, 6.347], [5.266, 7.505, 5.5], [6.69, 0.43, 5.5], [3.887, 21.113, 16.08], [5.81, 23.058, 16.013], [4.518, 18.205, 16.009], [6.518, 20.136, 15.917], [1.256, 22.069, 15.818], [4.889, 15.469, 15.921], [7.132, 17.354, 15.6], [1.929, 19.209, 16.056], [5.338, 12.653, 16.178], [7.395, 14.49, 16.237], [2.316, 16.338, 16.055], [6.004, 9.825, 15.965], [7.95, 11.704, 15.762], [2.759, 13.618, 15.849], [3.326, 10.782, 16.067], [2.167, 20.778, 18.415], [4.186, 22.662, 18.425], [2.783, 17.913, 18.434], [4.794, 19.801, 18.424], [6.791, 21.698, 18.355], [3.305, 15.071, 18.404], [5.372, 16.963, 18.391], [7.382, 18.853, 18.355], [3.839, 12.261, 18.466], [5.878, 14.161, 18.514], [7.948, 16.061, 18.459], [4.424, 9.432, 18.388], [6.458, 11.316, 18.418], [8.492, 13.174, 18.417], [9.034, 10.388, 18.446], [0.543, 20.416, 20.832], [2.569, 22.303, 20.832], [1.113, 17.586, 20.832], [3.139, 19.473, 20.832], [5.164, 21.359, 20.832], [1.683, 14.756, 20.832], [3.708, 16.643, 20.832], [5.734, 18.53, 20.832], [2.253, 11.926, 20.832], [4.278, 13.813, 20.832], [6.304, 15.7, 20.832], [2.822, 9.097, 20.832], [4.848, 10.983, 20.832], [6.874, 12.87, 20.832], [7.444, 10.04, 20.832], [3.624, 21.045, 23.185], [5.65, 22.932, 23.185], [4.194, 18.215, 23.185], [6.22, 20.102, 23.185], [1.029, 21.988, 23.185], [4.764, 15.385, 23.185], [6.789, 17.272, 23.185], [1.598, 19.158, 23.185], [5.333, 12.555, 23.185], [7.359, 14.442, 23.185], [2.168, 16.329, 23.185], [5.903, 9.726, 23.185], [7.929, 11.612, 23.185], [2.738, 13.499, 23.185], [3.308, 10.669, 23.185]]}, "work_of_adhesion_is_capped": "The calculated work to part is larger than the metal's own work of cohesion, so the work of adhesion is the latter. The work to part is the interface's, and a margin of under about 0.1 J/m² doesn't settle which would break first.", "run_times": ["search of a film's placings with PET-MAD (132 atoms): 74 s on 16 vCPUs (AMD EPYC).", "r²SCAN+rVV10 relaxation of a slab, 5 runs (60 to 132 atoms): 64 to 589 s each on 16 vCPUs (AMD EPYC)."]}